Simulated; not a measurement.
{"fragment": "TaCl5", "formula": "TaCl5", "covered_by": "CH3CH(CH2)CH3*, 5 in the cell, or 3.6 a nm²", "abbreviations": {"CH3CH(CH2)CH3": "isobutyl, C4H9"}, "face": "Al₃Ta(110)", "about": "Part of a network of reactions for the thermal atomic layer deposition of Al3Ta on itself. The slab was cut from the crystal at rev-vdW-DF2's lattice (a = 3.846, c = 8.550 Å), and is 8.1 Å thick, with its lowest 57% of atoms held and Al outermost. In rev-vdW-DF2 it had the lowest surface energy of 23 endings of 9 low-index faces that aren't polar, each in its smallest cell, at chemical potentials midway between those of the film's equilibria with its two neighbouring solids. In rev-vdW-DF2's tests of this slab with Cl, CO and an adatom, a finer k-mesh than the energies' moved an energy of adsorption by up to 0.01 eV (0.7%), a wider cell (where the site was the same) by 0.01 eV (0.6%), and more held layers by 0.04 eV (2.3%), where the percentages are of those energies' mean size.", "method": "Plane-wave PAW DFT in our DFT code. rev-vdW-DF2 made the structures and vibrations, from starts that learned potentials proposed, and r²SCAN+rVV10, optB88-vdW and RPBE are single points on those structures. optB88-vdW is close kin to rev-vdW-DF2, so their agreement shows little. RPBE has no dispersion, so it binds large fragments too weakly, to the slab and to each other. A star marks what is adsorbed. Energies are electronic, with no zero-point energy unless they say so. PET-MAD ran with D3 dispersion. The slab is Al66Ta18, with its lowest 48 atoms held, in a cell of 1.40 nm² by 27.5 Å, with a dipole correction. Its k-mesh is 2×2 shifted for structures and 3×3 for energies, which are extrapolated from a Gaussian smearing of 0.2 eV. Each energy had a search for lower electronic states. rev-vdW-DF2's also tested for a magnet, and the other methods have spin only where it found one. In a bond or a structure the slab's atoms are marked (s) and the layer's (l), and z is from the slab's highest atom under the layer alone. Atoms count as bonded within 1.22 times the sum of their covalent radii plus 0.1 Å, and hollows of different stacking aren't told apart. Wavenumbers are with the slab held still, so by the reduced mass the stretch of a bond to one of its atoms is too low, by up to about half where that atom is much the lighter. The layer is held still too, so the stretch of a heavy atom's bond to one of its light atoms can be several times too low. The layer's copies are spectators, and whatever the equation names is added to them. Every structure has that same count, which stay whole on the slab but are arranged anew, and its energy is taken against the layer alone, as its own search arranged it, which needn't be the lowest way. What is added can squeeze the spectators into the rest of a small cell, which can cost more than on a wide face at this coverage. Only a metal atom that is added, bare or in a complex, may bond to spectators, and not if one of its ligands is their like. Any other bond to one counts as another species, and so as another step. Whether such a layer would form, or last at a process's temperature, isn't tested here.", "the_layer_alone_in_rev-vdW-DF2": {"copies_by_their_bonds": {"C to 1 Al": 5}}, "known_errors": ["Against 9 binding energies of H, O and small molecules on Ru, Rh and Ir, derived from measurements, the mean absolute error was 0.33 eV (29% of the mean size) in rev-vdW-DF2, 0.49 (43%) in r²SCAN+rVV10, 0.33 (29%) in optB88-vdW and 0.29 (25%) in RPBE. In rev-vdW-DF2, all of them were too strong. RPBE's error is mostly that of NH₃ and two alkanes, which it binds too weakly or not at all. In rev-vdW-DF2, 7 differences between them of over 0.2 eV (0.61 on average) were 25% off, and 100% had the right sign. So rev-vdW-DF2 missed our pass mark (0.2 eV and 25%, with differences under 50% off and 85% right in sign). Trends between faces are barely tested. No measured case had a halogen, a precursor or a large ligand, or was on Mo or a compound.", "In all 26 whole reactions that were checked against tabulated enthalpies (of metal halides, carbonyls and RuO₄), all four methods put the way from the gaseous precursor to the film too far uphill, by a mean 1.6 to 1.9 eV a molecule (47% to 57% of the mean size). Their spread doesn't show this error, and how it's shared among the steps is unknown.", "That check is of clean faces. Among spectators only two values were checked, water's binding among O on Ru and CO's barrier to burning among O on Rh (with 0.44 of a layer, against the measured 0.5), and the mean absolute error was 0.18 eV (20% of the mean size) in rev-vdW-DF2, 0.33 (37%) in r²SCAN+rVV10, 0.18 (21%) in optB88-vdW and 0.27 (30%) in RPBE. These are too few for a pass.", "A lower arrangement may exist. A fragment that is no step's reactant has seldom had such a start.", "Of 161 random states and tops on covered faces, a search twice as long from another seed found one lower by over 0.1 eV for 29 (18%), by 1.12 eV at most, and only a higher one for 25. It found one for 1 of the 2 that had none.", "In 14 random cases with no spin in the narrower cells, VASP's r²SCAN+rVV10 gave the saddles' heights over their two ends within 0.008 eV of this program's on average (1.0% of their mean size), and 0.04 eV at worst."], "search": "The learned potential PET-MAD relaxed 56 starts, and then 48 changes to the lowest. The starts brought the free molecule down onto the layer or into a hole in it, or took its poses from the clean face, so a lower form may lie behind a barrier. Some were set aside, as one of the slab's atoms left its site (1 start). Another learned potential relaxed the lowest again. DFT relaxed 6 of the proposed structures.", "reaction": "TaCl5(g) → TaCl5*", "its_energy_eV": {"covered": {"rev-vdW-DF2": -0.45, "r²SCAN+rVV10": -0.64, "optB88-vdW": -0.53, "RPBE": 2.7, "range": "3.34 eV, 309% of their mean size (0.19 eV without RPBE)", "signs": "differ, but only by RPBE's"}, "clean": {"rev-vdW-DF2": -2.3, "r²SCAN+rVV10": -2.57, "optB88-vdW": -2.33, "RPBE": -0.93}}, "rise_from_the_clean_face_eV": {"rev-vdW-DF2": 1.85, "r²SCAN+rVV10": 1.93, "optB88-vdW": 1.8, "RPBE": 3.62, "range": "1.82 eV, 79% of their mean size (0.13 eV without RPBE)", "signs": "agree"}, "entrance": {"about": "A rough estimate of what it costs to get through the layer. PET-MAD pressed the molecule through the layer onto the slab and lifted it off in several ways, and DFT relaxed only the highest point of the lowest one or two, with the height of its centre held and springs that keep its bonds from stretching far, which can raise it. A point whose layer then moved by over 0.8 Å is passed over, so the easiest way in may be lower. It lay 2.4 Å from the slab. That is no saddle, it includes any rearranging of the layer, and the factor has no entropy. In rev-vdW-DF2 it takes 1.5 eV/Å to hold it there, so it's on a steep slope, and the top lies elsewhere.", "above_the_free_molecule_eV": {"rev-vdW-DF2": 0.7, "r²SCAN+rVV10": 0.64, "optB88-vdW": 0.5, "RPBE": 3.41, "range": "2.91 eV, 222% of their mean size (0.20 eV without RPBE)", "signs": "agree"}, "°C": [200, 300, 400], "log10_Boltzmann_factor": {"rev-vdW-DF2": [-7.5, -6.2, -5.3], "r²SCAN+rVV10": [-6.8, -5.6, -4.8], "optB88-vdW": [-5.4, -4.4, -3.8], "RPBE": [-36.4, -30.0, -25.6], "range": [31.0, 25.6, 21.8], "range_without_RPBE": [2.1, 1.8, 1.5]}}, "in_rev-vdW-DF2": {"bonded": "Ta to 4 Al and 1 Ta; Cl to 1 Al (×4)", "bonded_on_the_clean_face": "Ta to 4 Al and 1 Ta; Cl to 1 Al (×4)", "bonds_to_the_slab_Å": {"Ta1–Ta(s)": [2.93], "Ta1–Al(s)": [3.1, 3.14, 3.14, 3.17], "Cl2–Al(s)": [2.3], "Cl3–Al(s)": [2.48], "Cl4–Al(s)": [2.46], "Cl6–Al(s)": [2.3]}, "own_bonds_Å": {"Ta1–Cl2": 2.48, "Ta1–Cl3": 2.44, "Ta1–Cl4": 2.46, "Ta1–Cl5": 2.46, "Ta1–Cl6": 2.48}, "bader_charge_e": -1.81, "bader_charges_e": {"Ta1": 1.6, "Cl2": -0.72, "Cl3": -0.69, "Cl4": -0.71, "Cl5": -0.57, "Cl6": -0.72}, "work_function_eV": {"the_layer_alone": 4.43, "with_it": 4.95}, "to_the_nearest_spectators_Å": ["Cl3–H(l) 2.53", "Cl6–H(l) 2.55", "Cl2–H(l) 2.60"], "structure_Å": "Ta1 0.00 0.00 1.47; Cl2 0.99 -2.21 2.02; Cl3 2.15 1.10 1.86; Cl4 -2.15 -1.14 1.87; Cl5 -0.04 0.02 3.93; Cl6 -0.91 2.25 1.96; Ta(s) -0.04 -0.01 -1.46; Al(s) 1.33 -2.26 -0.26; Al(s) -1.41 2.23 -0.28; Al(s) -1.49 -2.13 -0.28; Al(s) 1.42 2.11 -0.29; H(l) 3.36 -1.10 2.13; H(l) -3.26 1.26 2.14; H(l) 1.80 -4.54 2.84"}, "run_times": ["a search for a fragment's layers with the learned potential PET-MAD (214 atoms): 9,356 s on 16 vCPUs (AMD EPYC).", "anneals by molecular dynamics, and relaxations with a learned potential, and not DFT (149 atoms): 115 s on one shared H100.", "relaxations with a learned potential, and not DFT, 2 runs (149 to 155 atoms): 2 to 3 s each on one shared H100.", "rev-vdW-DF2 relaxation of a slab in our DFT code, 11 runs (149 to 155 atoms): 161 to 1,091 s each on 16 vCPUs (AMD EPYC, Intel Xeon).", "rev-vdW-DF2 single point on a slab in our DFT code, with a search for lower electronic states, 2 runs (149 atoms): 72 to 255 s each on 16 vCPUs (AMD EPYC, Intel Xeon).", "a search for a fragment's poses with the learned potential PET-MAD (90 atoms): 1,023 s on 16 vCPUs (Intel Xeon).", "a search for a fragment's poses among spectators with the learned potential PET-MAD (155 atoms): 2,120 s on 16 vCPUs (AMD EPYC).", "r²SCAN+rVV10 single point on a slab in our DFT code, with a search for lower electronic states, 3 runs (149 to 155 atoms): 155 to 470 s each on 16 vCPUs (AMD EPYC, Intel Xeon).", "optB88-vdW single point on a slab in our DFT code, with a search for lower electronic states, 3 runs (149 to 155 atoms): 74 to 222 s each on 16 vCPUs (AMD EPYC, Intel Xeon).", "RPBE single point on a slab in our DFT code, with a search for lower electronic states, 3 runs (149 to 155 atoms): 44 to 109 s each on 16 vCPUs (AMD EPYC, Intel Xeon).", "rev-vdW-DF2 single point on a slab in our DFT code, with a search for lower electronic states, 2 runs (155 atoms): 245 to 1,390 s each on 32 vCPUs (AMD EPYC, Intel Xeon).", "rev-vdW-DF2 force constants of an adsorbate by finite differences in our DFT code (155 atoms): 1,700 s on 16 vCPUs (Intel Xeon).", "rev-vdW-DF2 relaxation with a molecule's height held in our DFT code, with the learned potential PET-MAD choosing the steps, 2 runs (155 atoms): 384 to 491 s each on 16 vCPUs (Intel Xeon)."]}